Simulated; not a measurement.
{"formula": "Cm4Zr3TiO14", "space_group": "R-3m", "property": "electric field gradients and quadrupole couplings", "method": {"name": "r²SCAN", "program": "dft", "known_error": "In our tests on 74 crystals, none a known magnet or with a U, 83 quadrupole couplings lay typically 10% from the measured ones, but small ones can be far off, and in four salts with nearly degenerate d orbitals Fe's Mössbauer splittings were mostly 1.6 to 3 times too large."}, "notes": ["The gradients are for atoms at rest. Vzz is the tensor's principal value of largest size. A coupling is the size of eQVzz/h, for the isotope's tabulated quadrupole moment Q (Stone, IAEA, INDC(NDS)-0833, 2021). A site's number counts its element's sites in the structure's order.", "Spin–orbit coupling is left out, which can move the gradients at and beside Cm. In our tests it moved some heavy elements' by next to nothing, and Bi's in Bi₂Se₃ by over half.", "The gradients are those of the magnetic state, whose order, uneven filling of the orbitals or slight distortion can give a site a gradient or an asymmetry that the structure's symmetry forbids. Where it makes a site's atoms differ, the largest is given. An NQR line leaves out the hyperfine field of that order, which would split it.", "The remaining notes are on the crystal's structure and ground state.", "Nearly all the compounds of Cm from which the hull is built are copies of like elements' compounds, so a missing competing phase is likelier than usual.", "The gap in r²SCAN is typically 20 to 30% too narrow, by our tests.", "With spin–orbit coupling a gap in r²SCAN is usually too narrow, so it needn't be nearer the real one than the gap without.", "r²SCAN can choose the wrong magnetic order, or give one to a crystal that really has none."], "caution": "Some of these results are doubtful; see the notes after them.", "structure": {"cell": {"a": 7.48, "c": 18.34}, "sites": [["Cm", "3a", 0, 0, 0], ["Cm", "9d", 0.5, 0, 0.5], ["Zr", "9e", 0.5, 0, 0], ["Ti", "3b", 0, 0, 0.5], ["O", "6c", 0, 0, 0.1258], ["O", "18h", 0.1313, 0.8687, 0.4447], ["O", "18h", 0.1406, 0.8594, 0.698]], "relaxed_in": "r²SCAN", "starting_structure": "a guess, made by putting other elements into another crystal's structure, with its cell estimated from like compounds, by learned potentials and a fit to DFT's volumes"}, "values": {"sites": {"Cm1": {"Vzz_1e21_V_per_m2": null}, "Cm2": {"Vzz_1e21_V_per_m2": null}, "Zr": {"Vzz_1e21_V_per_m2": 12.5, "asymmetry": 0.0, "isotope": "91Zr", "quadrupole_coupling_size_MHz": 53.2, "highest_NQR_line_MHz": 16.0}, "Ti": {"Vzz_1e21_V_per_m2": 4.19, "asymmetry": 0.0, "Vzz_axis": "along c", "isotope": "49Ti", "quadrupole_coupling_size_MHz": 25.0, "highest_NQR_line_MHz": 5.36}, "O1": {"Vzz_1e21_V_per_m2": 0.31, "asymmetry": 0.02, "isotope": "17O", "quadrupole_coupling_size_MHz": 0.189, "highest_NQR_line_MHz": 0.057}, "O2": {"Vzz_1e21_V_per_m2": 2.18, "asymmetry": 0.31, "isotope": "17O", "quadrupole_coupling_size_MHz": 1.35, "highest_NQR_line_MHz": 0.397}, "O3": {"Vzz_1e21_V_per_m2": -2.23, "asymmetry": 0.8, "isotope": "17O", "quadrupole_coupling_size_MHz": 1.38, "highest_NQR_line_MHz": 0.377}}}, "ground_state": {"method": "r²SCAN", "program": "dft", "energy_above_hull_meV_per_atom": 11, "magnetic_order": "ferrimagnetic"}, "notes_on_the_results": {"notes": ["In 10²¹ V/m², Vzz comes out as −42.9 (asymmetry 0.00) at Cm1 and −49.0 (asymmetry 0.39) at Cm2. That isn't given as a value, since the f shell may be partly filled, and this calculation can't be relied on for which of its orbitals are filled.", "Where the asymmetry is near 1, Vzz's sign and axis say little.", "The remaining notes are on the crystal's structure and ground state.", "Its opposed Cm moments are equal, as in an antiferromagnet, and it counts as ferrimagnetic only because no symmetry relates their sites."]}, "run_times": {"this_property": ["r²SCAN single point with electric field gradients (22 atoms, 128 k-points, spin-polarised): 40 s on 16 vCPUs (Intel Xeon)."]}}